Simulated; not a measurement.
{"material": "amorphous SiO₂/largely crystalline HfO₂ with an oxide layer of 75% Rb and 25% Nb", "family": "dipole layers between amorphous silica and largely crystalline hafnia", "design": {"dopant": "Nb", "codopant": "Rb", "share": 75}, "added_cations_1e14_per_cm2": {"Nb": 1.81, "Rb": 5.44}, "method": "Learned potentials made this structure. NEP89 quenched the two films, and PET-MAD relaxed them, and then, with every mass set to 25 u, melted the middle of the stack at 5000 K, held it at 3200 K for 4.5 ps, cooled it to 1400 K in 9 ps and then to 100 K, and relaxed it. r²SCAN at 500 eV (PAW, Γ point, dipole correction) then relaxed it for up to 12 steps, towards 0.12 eV/Å. Atoms tagged 0 stayed where the potentials put them, and those tagged 2 moved as one body. The undoped stacks' and crystalline oxides' values were calculated beforehand in the DFT code, with the same PAW files. A threshold shift is the vacuum step of a blank, which is the same stack with a layer of HfO₂, less this stack's.", "check_against_measurements": "This method missed its check: for six elements, differences between mean shifts were 0.32 V off, where 0.25 was allowed and predicting no change gives 0.44. That supports a large change's direction, and not its size. The other quantities are unchecked. No measured shift was compared for Nb. No measured shift was compared for Rb.", "limits": "There is no silicon channel, gate metal or fixed charge, and the layer was put at the interface by hand. The potentials have no explicit long-range electrostatics. PET-MAD's energies favour large dipoles more than r²SCAN's do, so it probably exaggerates differences between layers. The slab's free faces can set its gap. The melt's height is fixed by an assumed volume for each oxide, which the added thickness mostly repeats.", "note": "This is one small glass. Its step scatters from glass to glass by 0.6 to 1.2 V, depending on the layer, so only the mean of many is a prediction. A state's shares are as the DFT code divides it among the atoms, and another division would give other shares.", "zero_of_the_shifts": "The blank only adds HfO₂ to HfO₂, which should shift nothing, yet its vacuum step lies 0.26 ± 0.05 V from that of the stack with no layer, for an unknown cause. So the zero of these shifts is unsure by about that much, and those from the blank were mostly more negative than the measured ones.", "threshold_shift_of_all_cells_V": {"mean": -1.664, "standard_error": 0.115, "cells": 126, "mean_from_the_stack_with_no_layer": -1.396}, "r2SCAN": {"vacuum_step_hafnia_less_silica_eV": -0.757, "slab_gap_eV": 3.615, "highest_filled_state_shares": {"O": 0.94, "Si": 0.0, "Hf": 0.05, "Rb": 0.01, "Nb": 0.0}, "lowest_empty_state_shares": {"O": 0.33, "Si": 0.01, "Hf": 0.03, "Rb": 0.01, "Nb": 0.62}, "threshold_shift_V": -1.138, "largest_force_left_eV_per_angstrom": 0.071, "dopants": {"Nb": {"effective_coordination_number": 4.0, "oxygen_bond_angstrom": 1.878, "share_of_its_oxygens_on_Si": 0.25, "share_of_its_oxygens_on_Hf": 0.5}, "Rb": {"effective_coordination_number": 5.49, "oxygen_bond_angstrom": 2.908, "share_of_its_oxygens_on_Si": 0.56, "share_of_its_oxygens_on_Hf": 0.36}}, "Si_O_Si_bridges": 47, "oxygens_on_one_Si": 3, "O_O_bonds": 0}, "structure_from_the_learned_potentials": {"cell_angstrom": [10.5, 10.5, 30.0], "elements": "O O O O Si Si O Si Si Si Si O O Si O O O O Si O O O Si O O O Si Si O Si Si Si Si O O O O Si O O O Si O Si O O O O Si O O O O O O Si Si O Si O O O O O Si O O O O Si O O Hf O O O O O O O O O O O O O O Hf O Hf O Hf O O Hf O O O O O Hf Hf O Hf O O O O O Hf O Hf Hf Hf O Hf O Hf O Hf O O O O O O Hf Hf Hf O Hf O O O Hf Hf Hf O O O O Hf Hf O O O O Rb O Nb Rb O Nb Rb O O Rb Rb O Rb", "tags": "1110011010111111010010010010010001010111011110111000001101001110101001011121111211222112221122121211212122222221122212121212111222121121211211121111111111111111", "positions_angstrom": [[1.411, 3.349, 10.825], [0.215, 6.276, 13.708], [1.738, 4.23, 13.241], [1.158, 9.436, 7.545], [10.282, 9.322, 8.351], [6.962, 6.384, 12.494], [3.409, 0.606, 13.322], [3.871, 9.848, 6.859], [0.889, 3.137, 12.346], [7.702, 5.45, 6.81], [3.941, 0.16, 9.768], [4.196, 6.727, 11.073], [1.262, 5.913, 11.266], [9.575, 7.457, 13.618], [4.48, 8.653, 12.891], [9.846, 3.538, 12.568], [6.388, 6.367, 6.611], [1.197, 9.686, 12.303], [8.786, 3.986, 9.203], [4.925, 8.612, 6.689], [10.193, 4.722, 9.469], [4.45, 1.598, 9.18], [5.206, 7.167, 7.372], [9.164, 0.122, 12.075], [5.641, 7.363, 8.937], [8.546, 9.056, 5.771], [4.234, 7.069, 12.658], [4.771, 2.083, 7.667], [7.656, 3.997, 6.076], [1.16, 4.779, 10.094], [1.164, 9.407, 5.933], [3.706, 4.853, 8.267], [9.131, 0.048, 6.174], [4.852, 4.87, 9.415], [3.899, 6.18, 7.331], [8.144, 3.439, 10.556], [9.299, 10.493, 7.803], [8.275, 3.534, 12.161], [6.712, 8.004, 11.816], [5.482, 6.241, 13.308], [9.624, 7.906, 7.89], [10.256, 9.498, 11.575], [2.828, 6.63, 13.342], [7.99, 0.644, 13.064], [5.117, 9.935, 10.648], [0.422, 7.996, 5.525], [2.7, 0.532, 10.726], [6.702, 5.805, 10.935], [5.424, 6.249, 10.089], [3.931, 3.467, 7.435], [6.352, 2.299, 7.535], [4.395, 0.877, 6.624], [0.125, 0.099, 5.467], [2.744, 9.601, 5.674], [8.36, 0.652, 14.643], [2.246, 0.454, 12.297], [9.46, 7.758, 6.255], [9.74, 8.083, 12.135], [7.792, 2.586, 6.881], [8.871, 6.288, 6.034], [7.518, 4.741, 12.861], [7.587, 2.183, 12.727], [8.057, 6.926, 13.654], [8.246, 1.367, 5.892], [5.738, 9.264, 12.006], [8.867, 2.793, 8.092], [1.149, 1.633, 12.734], [2.251, 5.004, 8.966], [7.91, 5.144, 8.416], [1.505, 5.817, 12.869], [3.472, 9.816, 8.447], [10.403, 9.458, 9.962], [1.849, 2.596, 19.1], [3.347, 5.951, 20.909], [1.463, 9.408, 24.53], [4.659, 3.888, 15.633], [5.087, 1.581, 18.371], [10.442, 9.699, 19.618], [0.628, 4.225, 19.079], [6.705, 5.91, 24.533], [0.194, 2.047, 20.236], [3.284, 4.124, 18.827], [1.777, 7.658, 22.713], [9.52, 9.413, 24.48], [9.517, 5.917, 24.487], [7.93, 0.672, 18.795], [8.246, 2.411, 20.829], [5.558, 0.66, 24.101], [4.307, 4.167, 22.52], [8.149, 5.914, 23.011], [3.142, 9.297, 20.903], [1.876, 8.982, 19.232], [4.307, 0.66, 22.515], [7.033, 4.162, 22.717], [4.474, 4.284, 20.447], [7.032, 0.662, 22.717], [5.817, 4.297, 18.603], [4.263, 5.92, 24.478], [8.682, 5.905, 20.769], [3.044, 2.509, 20.822], [5.561, 4.162, 24.105], [4.28, 0.721, 20.237], [7.031, 7.662, 22.719], [9.7, 3.94, 20.333], [1.78, 0.66, 22.713], [9.56, 0.662, 22.527], [9.519, 2.412, 24.482], [6.706, 9.412, 24.533], [1.778, 4.164, 22.707], [2.895, 9.41, 22.997], [4.264, 9.413, 24.47], [9.295, 0.597, 20.398], [4.279, 3.186, 17.332], [0.315, 0.66, 24.108], [9.559, 4.164, 22.528], [5.557, 7.661, 24.105], [8.51, 9.496, 16.988], [0.315, 4.161, 24.108], [6.572, 10.38, 12.845], [0.313, 7.659, 24.111], [8.292, 9.366, 20.94], [1.462, 5.907, 24.531], [5.53, 9.622, 19.973], [1.462, 2.414, 24.524], [2.454, 2.396, 17.166], [5.592, 2.443, 20.626], [6.891, 2.491, 19.078], [2.898, 5.912, 23.0], [8.147, 9.412, 23.009], [4.265, 2.412, 24.469], [7.195, 5.833, 19.269], [6.706, 2.411, 24.529], [10.056, 1.588, 16.877], [0.935, 7.408, 20.078], [8.15, 2.411, 23.007], [9.618, 7.822, 20.411], [2.896, 2.413, 22.995], [0.957, 8.427, 17.326], [8.296, 4.088, 18.893], [9.56, 7.659, 22.527], [5.97, 7.328, 18.703], [6.825, 9.181, 18.423], [4.515, 7.611, 20.33], [4.307, 7.66, 22.517], [9.435, 6.26, 16.51], [8.535, 7.556, 18.66], [7.242, 2.294, 16.89], [4.281, 7.175, 16.321], [3.387, 7.823, 18.745], [9.747, 7.979, 16.791], [7.226, 4.765, 15.597], [9.882, 8.441, 14.867], [8.457, 0.923, 16.585], [4.672, 3.255, 12.454], [5.842, 9.483, 16.905], [2.557, 0.51, 19.113], [0.646, 4.228, 16.134], [5.221, 0.813, 15.161], [5.892, 5.837, 20.741], [1.629, 0.193, 15.592]]}, "structure_after_r2SCAN": {"cell_angstrom": [10.5, 10.5, 30.0], "elements": "O O O O Si Si O Si Si Si Si O O Si O O O O Si O O O Si O O O Si Si O Si Si Si Si O O O O Si O O O Si O Si O O O O Si O O O O O O Si Si O Si O O O O O Si O O O O Si O O Hf O O O O O O O O O O O O O O Hf O Hf O Hf O O Hf O O O O O Hf Hf O Hf O O O O O Hf O Hf Hf Hf O Hf O Hf O Hf O O O O O O Hf Hf Hf O Hf O O O Hf Hf Hf O O O O Hf Hf O O O O Rb O Nb Rb O Nb Rb O O Rb Rb O Rb", "tags": "1110011010111111010010010010010001010111011110111000001101001110101001011121111211222112221122121211212122222221122212121212111222121121211211121111111111111111", "positions_angstrom": [[1.372, 3.304, 10.774], [0.234, 6.155, 13.697], [1.778, 4.142, 13.199], [1.158, 9.436, 7.545], [10.282, 9.322, 8.351], [6.945, 6.334, 12.511], [3.322, 0.579, 13.336], [3.871, 9.848, 6.859], [0.869, 3.099, 12.299], [7.702, 5.45, 6.81], [3.936, 0.161, 9.766], [4.212, 6.711, 11.072], [1.293, 5.868, 11.261], [9.595, 7.332, 13.618], [4.447, 8.629, 12.893], [9.851, 3.58, 12.544], [6.388, 6.367, 6.611], [1.174, 9.63, 12.298], [8.786, 3.986, 9.203], [4.925, 8.612, 6.689], [10.185, 4.738, 9.458], [4.45, 1.598, 9.18], [5.206, 7.167, 7.372], [9.11, -0.012, 12.081], [5.641, 7.363, 8.937], [8.546, 9.056, 5.771], [4.23, 7.039, 12.657], [4.771, 2.083, 7.667], [7.656, 3.997, 6.076], [1.154, 4.756, 10.078], [1.164, 9.407, 5.933], [3.706, 4.853, 8.267], [9.131, 0.048, 6.174], [4.869, 4.872, 9.395], [3.899, 6.18, 7.331], [8.156, 3.406, 10.552], [9.299, 10.493, 7.803], [8.272, 3.488, 12.162], [6.704, 7.995, 11.889], [5.465, 6.206, 13.322], [9.624, 7.906, 7.89], [10.234, 9.405, 11.579], [2.836, 6.564, 13.344], [7.96, 0.545, 13.076], [5.09, 9.891, 10.63], [0.422, 7.996, 5.525], [2.681, 0.5, 10.717], [6.731, 5.834, 10.924], [5.437, 6.237, 10.085], [3.931, 3.467, 7.435], [6.352, 2.299, 7.535], [4.395, 0.877, 6.624], [0.125, 0.099, 5.467], [2.744, 9.601, 5.674], [8.287, 0.392, 14.652], [2.195, 0.418, 12.275], [9.46, 7.758, 6.255], [9.773, 7.972, 12.138], [7.792, 2.586, 6.881], [8.871, 6.288, 6.034], [7.432, 4.653, 12.84], [7.694, 2.122, 12.798], [8.077, 6.809, 13.636], [8.246, 1.367, 5.892], [5.704, 9.239, 11.998], [8.867, 2.793, 8.092], [1.066, 1.581, 12.662], [2.251, 5.004, 8.966], [7.91, 5.144, 8.416], [1.528, 5.736, 12.858], [3.472, 9.816, 8.447], [10.387, 9.419, 9.965], [1.826, 2.129, 19.045], [3.303, 5.489, 20.875], [1.427, 8.943, 24.505], [4.656, 3.641, 15.679], [5.026, 1.122, 18.404], [10.411, 9.239, 19.58], [0.603, 3.771, 19.056], [6.67, 5.445, 24.508], [0.162, 1.584, 20.174], [3.254, 3.658, 18.779], [1.742, 7.192, 22.688], [9.485, 8.948, 24.456], [9.481, 5.452, 24.463], [7.898, 0.257, 18.794], [8.223, 1.951, 20.816], [5.522, 0.195, 24.077], [4.272, 3.702, 22.495], [8.114, 5.448, 22.986], [3.11, 8.834, 20.867], [1.853, 8.525, 19.182], [4.272, 0.195, 22.49], [6.997, 3.697, 22.692], [4.417, 3.833, 20.432], [6.996, 0.196, 22.692], [5.777, 3.844, 18.626], [4.228, 5.455, 24.453], [8.656, 5.449, 20.739], [2.995, 2.059, 20.784], [5.526, 3.696, 24.08], [4.237, 0.258, 20.22], [6.996, 7.197, 22.695], [9.675, 3.474, 20.301], [1.745, 0.195, 22.688], [9.524, 0.196, 22.502], [9.484, 1.946, 24.457], [6.671, 8.947, 24.508], [1.742, 3.699, 22.682], [2.86, 8.944, 22.972], [4.229, 8.948, 24.445], [9.273, 0.139, 20.382], [4.292, 2.754, 17.31], [0.279, 0.194, 24.083], [9.523, 3.699, 22.503], [5.521, 7.196, 24.081], [8.563, 9.153, 17.026], [0.28, 3.695, 24.084], [6.487, 10.411, 12.804], [0.277, 7.194, 24.086], [8.258, 8.903, 20.898], [1.426, 5.441, 24.506], [5.512, 9.183, 19.962], [1.426, 1.948, 24.499], [2.478, 1.946, 17.1], [5.557, 1.987, 20.652], [6.839, 2.04, 19.112], [2.862, 5.446, 22.975], [8.112, 8.947, 22.984], [4.229, 1.947, 24.444], [7.152, 5.367, 19.286], [6.67, 1.946, 24.504], [9.937, 1.354, 16.861], [0.914, 6.96, 20.046], [8.114, 1.946, 22.983], [9.601, 7.362, 20.386], [2.861, 1.948, 22.97], [1.009, 8.035, 17.257], [8.262, 3.627, 18.876], [9.524, 7.193, 22.502], [5.974, 6.89, 18.746], [6.866, 8.727, 18.459], [4.48, 7.162, 20.311], [4.271, 7.195, 22.492], [9.47, 5.937, 16.362], [8.544, 7.106, 18.604], [7.082, 1.857, 16.906], [4.343, 6.675, 16.325], [3.376, 7.362, 18.713], [9.769, 7.627, 16.789], [7.341, 4.338, 15.591], [9.894, 8.268, 14.898], [8.388, 0.565, 16.606], [4.66, 3.148, 12.958], [5.908, 8.974, 16.915], [2.511, 0.054, 19.083], [0.826, 3.998, 16.167], [5.059, 0.229, 15.256], [5.858, 5.367, 20.751], [1.436, -0.11, 15.471]]}, "run_times": ["melt and quench of 2 cells with the learned potential PET-MAD, 64 runs (160 atoms): 2,134 to 6,205 s each on 4 vCPUs (AMD EPYC, Intel Xeon).", "r²SCAN relaxation, 126 runs (160 atoms): 122 to 906 s each on 16 vCPUs (AMD EPYC, Intel Xeon).", "HSE06 single point, 4 runs (160 atoms): 405 to 897 s each on 16 vCPUs (AMD EPYC, Intel Xeon)."]}